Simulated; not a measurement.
{"material": "amorphous SiO₂/largely crystalline HfO₂ with an oxide layer of 50% In and 50% La, at 10.9×10¹⁴ cations/cm²", "family": "thinner and thicker dipole layers between amorphous silica and largely crystalline hafnia", "design": {"dopant": "In", "codopant": "La", "share": 50, "cations": 12}, "added_cations_1e14_per_cm2": {"In": 5.44, "La": 5.44}, "method": "Learned potentials made this structure. NEP89 quenched the two films, and PET-MAD relaxed them, and then, with every mass set to 25 u, melted the middle of the stack at 5000 K, held it at 3200 K for 4.5 ps, cooled it to 1400 K in 9 ps and then to 100 K, and relaxed it. r²SCAN at 500 eV (PAW, Γ point, dipole correction) then relaxed it for up to 12 steps, towards 0.12 eV/Å. Atoms tagged 0 stayed where the potentials put them, and those tagged 2 moved as one body. The undoped stacks' and crystalline oxides' values were calculated beforehand in the DFT code, with the same PAW files. A threshold shift is the vacuum step of a blank, which is the same stack with a layer of HfO₂, less this stack's. The blank's layer has as many cations as this one. What HSE06 adds to the blank is taken from a blank with eight. No cell was tested for whether bonds still join the silica to the hafnia.", "check_against_measurements": "At this dose the method failed its check. With La, Al and Y, mean shifts from the blank were 0.37 V off, where predicting no shift gives 0.29, though the three came out in the measured order. From the stack with no layer, which wasn't the check's zero, they were 0.20 V off. The measured values were interpolated or scaled from other doses, and the other elements and quantities are unchecked at this one. No measured shift was compared for In. Measured with La alone, in other stacks: −55 mV for each 10¹⁴/cm² (Suarez-Segovia et al., IEEE Electron Device Letters), and −0.35 V from a cap of unknown dose (Sato et al., VLSI Symposium 2008).", "limits": "There is no silicon channel, gate metal or fixed charge, and the layer was put at the interface by hand. The potentials have no explicit long-range electrostatics. PET-MAD's energies favour large dipoles more than r²SCAN's do, so it probably exaggerates differences between layers. The slab's free faces can set its gap. The melt's height is fixed by an assumed volume for each oxide, which the added thickness mostly repeats.", "note": "This is one small glass. Its step scatters from glass to glass by 0.6 to 1.2 V, depending on the layer, so only the mean of many is a prediction. A state's shares are as the DFT code divides it among the atoms, and another division would give other shares.", "zero_of_the_shifts": "The blank only adds HfO₂ to HfO₂, which should shift nothing, yet its vacuum step lies 0.41 ± 0.05 V from that of the stack with no layer, for an unknown cause. So the zero of these shifts is unsure by about that much, and those from the blank were mostly more negative than the measured ones.", "threshold_shift_of_all_cells_V": {"mean": -0.712, "standard_error": 0.066, "cells": 126, "mean_from_the_stack_with_no_layer": -0.309}, "r2SCAN": {"vacuum_step_hafnia_less_silica_eV": -1.792, "slab_gap_eV": 3.021, "highest_filled_state_shares": {"O": 0.94, "Si": 0.02, "Hf": 0.0, "In": 0.01, "La": 0.03}, "lowest_empty_state_shares": {"O": 0.58, "Si": 0.02, "Hf": 0.02, "In": 0.31, "La": 0.08}, "threshold_shift_V": -0.067, "largest_force_left_eV_per_angstrom": 0.347, "dopants": {"In": {"effective_coordination_number": 4.87, "oxygen_bond_angstrom": 2.149, "share_of_its_oxygens_on_Si": 0.28, "share_of_its_oxygens_on_Hf": 0.52}, "La": {"effective_coordination_number": 4.64, "oxygen_bond_angstrom": 2.369, "share_of_its_oxygens_on_Si": 0.42, "share_of_its_oxygens_on_Hf": 0.35}}, "Si_O_Si_bridges": 42, "oxygens_on_one_Si": 12, "O_O_bonds": 0}, "structure_from_the_learned_potentials": {"cell_angstrom": [10.5, 10.5, 31.0], "elements": "O Si O O O O Si O O O Si O O Si O O Si Si Si O O Si O O O Si Si O Si O O O Si O O Si Si O O Si O Si O Si O O O O Si Si O O Si O O Si O O Si O O O O O O O Si O O O Si O O O Hf O O O O O Hf O O Hf O O Hf O O O Hf O O O Hf O O O Hf O Hf O O O O O O O O O O O Hf O O Hf Hf Hf O O Hf O O Hf Hf Hf Hf Hf Hf Hf O O O Hf Hf Hf O O O O O O Hf O O O O In O O O La In O O La O In O O La In O O La In O La O La In O O O", "tags": "010010001011001101110100101100110100100110001000000100100001011101101111112212221112112212212112212111222112122222112122222121222111111121111212111111111111111111111111111111", "positions_angstrom": [[7.891, 5.193, 6.544], [10.249, 10.109, 10.749], [6.822, 0.282, 8.274], [1.609, 0.13, 8.225], [1.97, 2.13, 10.298], [0.536, 1.276, 6.103], [8.693, 3.921, 7.209], [8.406, 7.182, 8.246], [3.681, 1.011, 12.262], [0.491, 7.145, 8.138], [9.278, 4.612, 10.322], [7.899, 1.626, 10.033], [2.058, 3.404, 5.595], [9.74, 7.282, 9.184], [9.702, 6.188, 10.33], [7.143, 9.396, 10.297], [4.563, 2.6, 8.483], [1.96, 9.652, 12.979], [2.128, 7.354, 14.465], [2.83, 6.498, 13.256], [5.439, 8.671, 7.978], [7.575, 0.339, 11.006], [3.94, 5.146, 5.456], [1.858, 6.798, 5.865], [2.338, 4.804, 9.676], [4.308, 0.776, 6.154], [3.7, 7.332, 12.102], [1.055, 10.075, 11.705], [6.03, 9.64, 9.128], [7.02, 7.79, 6.072], [2.134, 0.256, 14.185], [4.458, 2.324, 10.136], [7.302, 1.797, 8.54], [7.384, 9.27, 15.614], [4.41, 7.724, 5.71], [0.564, 7.515, 6.542], [6.344, 5.316, 16.517], [9.622, 7.086, 5.914], [4.414, 2.258, 5.406], [1.739, 3.709, 10.74], [6.252, 0.868, 11.818], [1.221, 1.483, 9.027], [6.127, 2.892, 8.581], [3.434, 6.524, 6.192], [8.085, 4.415, 11.361], [3.928, 3.719, 7.528], [5.436, 10.142, 5.797], [4.317, 1.161, 7.746], [8.194, 6.815, 6.665], [3.628, 3.622, 5.94], [8.135, 2.38, 7.256], [3.352, 8.904, 12.462], [0.884, 2.815, 6.524], [3.536, 6.479, 7.802], [10.362, 0.864, 9.708], [1.424, 10.497, 6.603], [8.848, 4.271, 8.769], [2.868, 0.084, 5.866], [5.616, 8.594, 6.361], [8.965, 10.469, 11.732], [0.703, 9.109, 6.284], [6.611, 0.67, 18.111], [2.35, 3.859, 12.207], [4.766, 10.214, 10.01], [10.112, 3.799, 6.435], [4.949, 5.239, 9.664], [3.525, 5.896, 9.359], [1.507, 2.741, 8.04], [3.305, 7.046, 10.548], [7.671, 5.64, 15.642], [4.709, 0.961, 11.074], [9.968, 8.726, 9.943], [6.698, 8.396, 18.551], [6.463, 0.89, 21.806], [10.072, 0.621, 24.065], [8.325, 10.005, 23.778], [8.082, 2.049, 15.579], [6.573, 9.683, 25.59], [8.323, 7.281, 23.586], [8.32, 2.031, 23.578], [10.027, 4.849, 20.146], [6.58, 6.113, 21.96], [3.268, 9.16, 17.839], [4.822, 8.535, 25.167], [10.072, 6.123, 21.941], [10.138, 0.923, 21.867], [1.321, 8.537, 25.171], [1.321, 4.758, 23.78], [1.173, 3.606, 19.512], [4.821, 10.006, 23.775], [8.321, 3.282, 25.164], [8.329, 0.437, 20.148], [8.322, 4.756, 23.778], [4.84, 3.719, 19.721], [8.326, 7.5, 21.593], [3.073, 1.99, 25.534], [3.076, 7.241, 25.543], [6.719, 8.667, 21.426], [6.572, 5.87, 24.069], [3.031, 0.886, 21.895], [6.416, 10.161, 19.867], [1.368, 0.924, 19.808], [4.82, 4.758, 23.779], [6.568, 7.242, 25.538], [6.571, 1.99, 25.532], [3.016, 8.688, 21.784], [4.955, 6.259, 20.042], [4.818, 7.282, 23.583], [9.659, 8.603, 18.443], [4.82, 2.031, 23.578], [10.068, 1.989, 25.537], [1.321, 10.006, 23.778], [3.071, 0.621, 24.063], [1.318, 7.284, 23.588], [4.838, 1.002, 15.452], [8.328, 2.114, 21.414], [8.323, 8.534, 25.169], [3.13, 5.062, 20.088], [3.07, 9.683, 25.591], [1.318, 2.034, 23.581], [4.82, 3.282, 25.164], [10.073, 9.681, 25.594], [10.069, 7.239, 25.546], [1.254, 7.566, 21.497], [10.071, 5.872, 24.072], [1.277, 2.265, 21.414], [1.32, 3.284, 25.166], [6.574, 0.619, 24.063], [3.07, 5.872, 24.071], [3.022, 10.079, 20.26], [9.931, 8.669, 21.343], [6.541, 3.385, 21.642], [3.099, 6.162, 21.846], [6.613, 4.853, 20.221], [4.864, 7.597, 21.545], [4.79, 2.308, 21.446], [6.571, 4.43, 25.592], [4.682, 8.934, 19.984], [8.33, 6.21, 20.048], [10.107, 3.434, 21.613], [2.769, 1.497, 17.173], [10.071, 4.43, 25.594], [10.151, 10.104, 19.718], [3.07, 4.43, 25.594], [6.765, 5.359, 18.112], [0.113, 3.813, 10.73], [1.43, 8.852, 19.835], [8.243, 7.09, 18.06], [3.326, 8.224, 15.236], [5.236, 3.296, 13.333], [1.145, 8.44, 13.745], [1.308, 7.347, 17.819], [0.941, 2.176, 17.852], [9.948, 0.699, 17.905], [5.406, 6.666, 16.319], [9.918, 4.834, 15.591], [1.225, 6.489, 15.491], [8.186, 0.322, 16.743], [4.658, 0.968, 19.87], [1.229, 6.158, 20.031], [5.883, 4.654, 11.558], [3.16, 10.262, 16.024], [0.633, 3.249, 16.156], [8.32, 3.593, 19.88], [4.915, 2.177, 17.718], [6.335, 2.346, 14.7], [3.164, 6.044, 18.278], [5.819, 8.231, 14.598], [9.897, 5.716, 17.864], [3.049, 2.503, 13.822], [4.738, 7.561, 18.155], [5.253, 6.99, 12.475], [5.624, 3.898, 16.191], [3.002, 3.429, 21.466]]}, "structure_after_r2SCAN": {"cell_angstrom": [10.5, 10.5, 31.0], "elements": "O Si O O O O Si O O O Si O O Si O O Si Si Si O O Si O O O Si Si O Si O O O Si O O Si Si O O Si O Si O Si O O O O Si Si O O Si O O Si O O Si O O O O O O O Si O O O Si O O O Hf O O O O O Hf O O Hf O O Hf O O O Hf O O O Hf O O O Hf O Hf O O O O O O O O O O O Hf O O Hf Hf Hf O O Hf O O Hf Hf Hf Hf Hf Hf Hf O O O Hf Hf Hf O O O O O O Hf O O O O In O O O La In O O La O In O O La In O O La In O La O La In O O O", "tags": "010010001011001101110100101100110100100110001000000100100001011101101111112212221112112212212112212111222112122222112122222121222111111121111212111111111111111111111111111111", "positions_angstrom": [[7.891, 5.193, 6.544], [10.246, 10.128, 10.639], [6.822, 0.282, 8.274], [1.609, 0.13, 8.225], [1.972, 2.107, 10.3], [0.536, 1.276, 6.103], [8.693, 3.921, 7.209], [8.406, 7.182, 8.246], [3.619, 0.857, 12.223], [0.491, 7.145, 8.138], [9.281, 4.614, 10.311], [7.84, 1.621, 10.063], [2.058, 3.404, 5.595], [9.74, 7.282, 9.184], [9.718, 6.189, 10.335], [7.158, 9.366, 10.274], [4.563, 2.6, 8.483], [1.876, 9.483, 12.738], [1.71, 6.976, 13.915], [2.704, 6.306, 12.807], [5.439, 8.671, 7.978], [7.601, 0.29, 10.987], [3.94, 5.146, 5.456], [1.858, 6.798, 5.865], [2.406, 4.782, 9.825], [4.308, 0.776, 6.154], [3.7, 7.273, 11.932], [1.135, 10.094, 11.445], [6.03, 9.64, 9.128], [7.02, 7.79, 6.072], [1.95, -0.023, 14.026], [4.446, 2.297, 10.124], [7.302, 1.797, 8.54], [7.884, 8.926, 14.812], [4.41, 7.724, 5.71], [0.564, 7.515, 6.542], [6.287, 4.85, 15.867], [9.622, 7.086, 5.914], [4.414, 2.258, 5.406], [1.703, 3.661, 10.796], [6.265, 0.74, 11.858], [1.221, 1.483, 9.027], [6.127, 2.892, 8.581], [3.434, 6.524, 6.192], [8.139, 4.391, 11.4], [3.928, 3.719, 7.528], [5.436, 10.142, 5.797], [4.317, 1.161, 7.746], [8.194, 6.815, 6.665], [3.628, 3.622, 5.94], [8.135, 2.38, 7.256], [3.352, 8.791, 12.442], [0.884, 2.815, 6.524], [3.536, 6.479, 7.802], [10.301, 0.91, 9.622], [1.424, 10.497, 6.603], [8.848, 4.271, 8.769], [2.868, 0.084, 5.866], [5.616, 8.594, 6.361], [9.008, 10.465, 11.691], [0.703, 9.109, 6.284], [6.868, 0.083, 17.373], [2.063, 3.679, 12.354], [4.784, 10.211, 10.011], [10.112, 3.799, 6.435], [4.968, 5.196, 9.623], [3.554, 5.87, 9.329], [1.507, 2.741, 8.04], [3.378, 7.15, 10.352], [7.756, 5.36, 15.293], [4.654, 0.952, 11.066], [9.912, 8.749, 9.875], [6.731, 7.805, 17.682], [6.555, 0.217, 21.077], [10.15, -0.055, 23.318], [8.402, 9.329, 23.031], [8.118, 1.741, 14.92], [6.65, 9.007, 24.843], [8.401, 6.605, 22.839], [8.398, 1.356, 22.832], [10.082, 4.236, 19.343], [6.671, 5.465, 21.229], [3.462, 8.753, 17.362], [4.899, 7.86, 24.42], [10.119, 5.442, 21.186], [10.261, 0.239, 21.126], [1.398, 7.861, 24.424], [1.398, 4.083, 23.034], [1.341, 3.039, 18.802], [4.899, 9.33, 23.029], [8.399, 2.606, 24.418], [8.454, -0.199, 19.419], [8.4, 4.08, 23.032], [4.896, 3.081, 19.052], [8.441, 6.839, 20.842], [3.15, 1.314, 24.788], [3.154, 6.565, 24.796], [6.865, 8.008, 20.636], [6.649, 5.194, 23.323], [3.152, 0.222, 21.153], [6.548, 9.522, 19.086], [1.518, 0.322, 19.047], [4.897, 4.082, 23.032], [6.646, 6.566, 24.791], [6.648, 1.314, 24.786], [3.104, 8.008, 21.016], [4.975, 5.631, 19.362], [4.895, 6.607, 22.836], [9.712, 8.003, 17.702], [4.897, 1.356, 22.832], [10.146, 1.313, 24.791], [1.399, 9.331, 23.031], [3.149, -0.055, 23.317], [1.396, 6.609, 22.842], [5.149, 0.049, 14.892], [8.41, 1.475, 20.661], [8.401, 7.859, 24.422], [3.142, 4.4, 19.386], [3.148, 9.007, 24.844], [1.396, 1.358, 22.834], [4.898, 2.606, 24.418], [10.151, 9.006, 24.847], [10.146, 6.564, 24.8], [1.341, 6.932, 20.754], [10.149, 5.196, 23.326], [1.372, 1.604, 20.686], [1.397, 2.609, 24.42], [6.651, -0.057, 23.316], [3.148, 5.197, 23.324], [3.145, 9.416, 19.479], [10.025, 8.016, 20.594], [6.628, 2.715, 20.916], [3.132, 5.484, 21.137], [6.666, 4.226, 19.516], [4.974, 6.965, 20.828], [4.872, 1.635, 20.715], [6.648, 3.755, 24.846], [4.843, 8.314, 19.332], [8.375, 5.602, 19.252], [10.177, 2.74, 20.784], [3.08, 1.217, 16.456], [10.148, 3.754, 24.848], [10.278, 9.487, 18.983], [3.147, 3.755, 24.848], [6.589, 4.758, 17.477], [0.093, 3.773, 10.659], [1.508, 8.228, 19.09], [8.311, 6.47, 17.234], [2.605, 7.672, 15.119], [5.148, 3.0, 12.928], [0.928, 8.201, 13.163], [1.337, 6.692, 17.043], [1.17, 1.678, 17.151], [10.184, 0.195, 17.194], [5.354, 6.186, 15.591], [9.762, 4.032, 14.882], [0.71, 5.961, 14.679], [8.493, -0.042, 16.009], [4.824, 0.338, 19.101], [1.282, 5.544, 19.3], [5.892, 4.598, 11.523], [3.156, 9.769, 15.583], [0.944, 2.731, 15.387], [8.348, 2.966, 19.114], [5.273, 1.674, 17.074], [6.33, 1.688, 13.94], [3.21, 5.431, 17.569], [5.962, 8.258, 14.336], [9.972, 4.966, 17.226], [2.951, 2.331, 13.855], [4.772, 6.917, 17.51], [5.23, 6.927, 12.348], [5.668, 3.408, 15.46], [3.079, 2.768, 20.777]]}, "run_times": ["melt and quench of 2 cells with the learned potential PET-MAD, 64 runs (174 atoms): 2,218 to 4,965 s each on 4 vCPUs (AMD EPYC, Intel Xeon).", "r²SCAN relaxation, 128 runs (174 atoms): 149 to 1,180 s each on 16 vCPUs (AMD EPYC, Intel Xeon).", "HSE06 single point, 4 runs (174 atoms): 470 to 795 s each on 16 vCPUs (AMD EPYC, Intel Xeon)."]}